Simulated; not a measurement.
{"formula": "CsMnIn2Br5", "space_group": "I4/mcm", "property": "relaxed structure and formation energy", "method": {"name": "r²SCAN+U+rVV10 (U = 1.7 eV on Mn)", "program": "dft", "known_error": "On oxides and halides with a U in our tests, it missed measured formation enthalpies by 0.03 eV per atom and volumes by 2% on average. Its competing phases and elements may have used any of our builds. Put on one zero, their energies agreed within 0.13 meV per atom in nine of ten, but about one magnetic run in fifty ended in another state."}, "notes": ["A learned potential took the relaxation's first steps, and DFT finished it. No distortion of lower symmetry was looked for, except any that an order of spins or orbitals brings, so the crystal may be unstable against one.", "The hull is built from a list of measured and predicted phases of these elements, in the same method. Most of those were relaxed by a learned potential and then loosely by DFT, which in a few left the potential's cell as it was.", "The energies of the metals with a U, and of O₂, F₂ and Cl₂, each have a shift that is fitted to measured formation enthalpies.", "A label such as Br1 counts that element's sites, in the structure's order.", "The formation energy is relative to bcc Cs, Mn's fitted energy, fcc In and solid Br₂.", "Our list of phases has no other structure of this formula, so none was compared.", "In our tests on five chlorides and bromides, the gap in r²SCAN with a U was up to 1.5 eV too narrow.", "r²SCAN+U+rVV10 can choose the wrong magnetic order, or give one to a crystal that really has none."], "structure": {"cell": {"a": 8.752, "c": 15.498}, "sites": [["Cs", "4a", 0, 0, 0.25], ["Mn", "4b", 0, 0.5, 0.25], ["In", "8h", 0.1576, 0.6576, 0], ["Br", "4c", 0, 0, 0], ["Br", "16l", 0.1568, 0.6568, 0.3524]], "relaxed_in": "r²SCAN+U+rVV10 (U = 1.7 eV on Mn)", "before_relaxation": {"source": "a calculated one from the Alexandria database", "space_group": "I4/mcm", "cell": {"a": 9.073, "c": 15.619}, "sites": [["Cs", "4a", 0, 0, 0.25], ["Mn", "4b", 0, 0.5, 0.25], ["In", "8h", 0.1672, 0.6672, 0], ["Br", "4c", 0, 0, 0], ["Br", "16l", 0.1498, 0.6498, 0.3517]]}}, "values": {"formation_energy_eV_per_atom": -1.2, "energy_above_hull_meV_per_atom": 42, "band_gap_eV": 2.67, "gap_is_direct": true, "least_direct_gap_eV": 2.67, "density_g_per_cm3": 4.57, "volume_Å3_per_atom": 32.97, "magnetic_order": "antiferromagnetic", "kind_of_order_is_decided_in_this_method": true, "net_moment_μB_per_formula_unit": 0.0, "dimensions_of_bonding": 3, "is_polar": false, "nearest_neighbours_Å": {"Mn–Br": 2.51, "In–Br": 3.24, "Cs–Br": 3.66}, "neighbours": {"Cs": "10 Br (8 at 3.66 and 2 at 3.87 Å)", "Mn": "4 Br at 2.51 Å [MnBr₄ tetrahedron, angles 101 to 114°]", "In": "8 Br (2 at 3.24, 2 at 3.30 and 4 at 3.58 Å)", "Br1": "4 In at 3.30 Å and 2 Cs at 3.87 Å", "Br2": "1 Mn at 2.51 Å, 3 In (1 at 3.24 and 2 at 3.58 Å) and 2 Cs at 3.66 Å"}, "shortest_distances_of_other_pairs_Å": {"In–In": 3.9}, "lowest_mixture_of_other_formulas": [{"formula": "CsMnBr3", "space_group": "P6_3/mmc", "share_of_atoms": 0.556, "formation_energy_eV_per_atom": -1.643, "structure_is_from": "the Materials Project"}, {"formula": "InBr", "space_group": "Cmcm", "share_of_atoms": 0.444, "formation_energy_eV_per_atom": -0.741, "structure_is_from": "the Materials Project"}], "energy_above_that_mixture_meV_per_atom": 42}, "notes_on_the_results": {"notes": ["Through its 4 Br, Mn shares edges with 4 In, and corners with 4 In. Through its 8 Br, In shares faces with 5 In, edges with 2 Mn, and corners with 2 Mn and 2 In. That count leaves out Cs.", "Occupations of the d shells' natural orbitals, out of 1 for each spin, with U = 1.7 eV on Mn: Mn, majority 1.00 × 2, 0.99 × 3 and minority 0.08 × 2, 0.06, 0.04 × 2.", "The band gap is direct, at the zone-boundary point k = (0, 0, 1). Here k is in the reciprocal axes of the conventional cell."]}, "run_times": {"relaxation_and_ground_state": ["The learned potential PET-OMat, first guess at the structure, which DFT may not use (18 atoms): 10 s on 4 vCPUs (Intel Xeon).", "r²SCAN+U+rVV10 single point, 4 runs (18 atoms, spin-polarised): from 29 s (16 k-points, light settings) to 39 s (32 k-points, light settings) on 4 vCPUs (Intel Xeon), summing to 2.2 min.", "r²SCAN+U+rVV10 single point, 5 runs (36 atoms, spin-polarised, light settings): from 10 s (8 k-points) to 21 s (16 k-points) on 16 vCPUs (Intel Xeon), summing to 69 s.", "r²SCAN+U+rVV10 relaxation, 3 runs (18 atoms, spin-polarised): from 18 s to 19 s (both of those: 75 k-points, 2 steps) on 16 vCPUs (Intel Xeon), summing to 56 s.", "r²SCAN+U+rVV10 single point with band energies, 2 runs (18 atoms, 75 k-points, spin-polarised): 31 s (bands at 11 k-points) and 44 s (bands at 38 k-points) on 16 vCPUs (Intel Xeon).", "Together these used 63 vCPU-minutes."]}}